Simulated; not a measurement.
{"formula": "HfNi15Al4", "space_group": "P4/mmm", "property": "magnetic ground state among collinear orders", "method": {"name": "r²SCAN", "program": "dft", "known_error": "On metals of V to Ni other than oxides and halides in our tests, it told rightly whether a magnet has a net moment or is an antiferromagnet in 82 of 96, made strong magnets' net moments 14% too large on average, and gave moments to 13 of 22 that have no magnetic order. Its competing phases and elements may have used any of our builds. Put on one zero, their energies agreed within 0.13 meV per atom in nine of ten, but about one magnetic run in fifty ended in another state."}, "notes": ["The moments are spins alone, and a site's is that within a sphere whose radius is about 0.4 of its atom's shortest bond.", "A label such as Ni2 counts that element's sites, in the structure's order.", "The values with spin–orbit coupling rest on a further run, with no atom moved and the spins started along c. All the others leave it out.", "Moments that are too large can reverse the polarisation's sign, as they do in iron.", "In our tests r²SCAN made most magnetic metals' net moments too large, a few by over half. A weak moment can be several times too large, and even a large one may not be real."], "caution": "Some of these results are doubtful; see the notes after them.", "structure": {"cell": {"a": 3.576, "c": 17.65}, "sites": [["Hf", "1a", 0, 0, 0], ["Ni", "1c", 0.5, 0.5, 0], ["Ni", "2e", 0, 0.5, 0.5], ["Ni", "2h", 0.5, 0.5, 0.2056], ["Ni", "2h", 0.5, 0.5, 0.4016], ["Ni", "4i", 0, 0.5, 0.1081], ["Ni", "4i", 0, 0.5, 0.3035], ["Al", "2g", 0, 0, 0.2061], ["Al", "2g", 0, 0, 0.4018]], "relaxed_in": "r²SCAN", "starting_structure": "a calculated one from the Alexandria database"}, "values": {"magnetic_order": "ferromagnetic", "kind_of_order_is_decided_in_this_method": false, "net_moment_μB_per_formula_unit": 3.4, "magnetisation_T": 0.18, "site_moments_μB": {"Hf": -0.04, "Ni2": 0.36, "Ni3": 0.33, "Ni4": 0.38, "Ni5": 0.17, "Ni6": 0.35, "Al2": -0.03}, "spin_polarisation_at_fermi_level_percent": -68, "with_spin_orbit": {"sizes_of_spin_moments_μB": {"Ni": {"from": 0.02, "to": 0.38}}, "net_spin_moment_μB_per_formula_unit": 3.44}, "without_it_on_the_same_k_points": {"sizes_of_spin_moments_μB": {"Ni": {"from": 0.02, "to": 0.38}}, "net_spin_moment_μB_per_formula_unit": 3.45}, "list_of_orders": [{"order": "parallel spins", "energy_meV_per_magnetic_atom": 0}, {"order": "spins opposed in none of the Ni4–Ni4 pairs at 3.47 Å and all of the Ni5–Ni5 pairs at 3.82 Å", "energy_meV_per_magnetic_atom": 0.5}, {"order": "spins opposed in all of the Ni4–Ni4 pairs at 3.47 Å and all of the Ni5–Ni5 pairs at 3.82 Å (0.3 μB on only 6/7 of the Ni)", "energy_meV_per_magnetic_atom": 7.3}]}, "ground_state": {"method": "r²SCAN", "program": "dft", "energy_above_hull_meV_per_atom": 7}, "notes_on_the_results": {"notes": ["By their coarse meshes of k-points, the list's energies can be several meV off.", "The polarisation is averaged over about 0.1 eV, and is negative since it favours the minority spin.", "The magnetic order is undecided, since the lowest states are too close to rank with confidence. One of them has opposed spins and no net moment, and the values are for another.", "This is the lowest state found from 41 collinear starts. The list's distances and energies, per magnetic atom, are from rougher runs with fewer k-points, on the structure relaxed from parallel spins. With the full k-points, and relaxed only where that promised a gain, the best other state lies 0.6 meV per magnetic atom higher. The list leaves out the state without moments, which lies at +26. The atoms that count as magnetic here are 2/3 of the Ni."]}}